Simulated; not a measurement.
{"formula": "YMgInCl6", "space_group": "P-31c", "property": "refractive index and optical absorption", "method": {"name": "r²SCAN+rVV10 by independent particles, moved to HSE06's gap, without excitons, local fields, phonons or spin–orbit coupling", "program": "dft", "known_error": "In our tests on 54 crystals with direct gaps over 1.2 eV, it missed the refractive index measured below the gap by 3% on average, while Abbe numbers were about a quarter too high, and absorption near the edge was often only half the measured."}, "notes": ["The onsets rest on HSE06's gap, which is too narrow in such halides, and leave out excitons, which lower a real edge and so take back part of that error. In our tests on five, that gap lay from 1.5 eV under the measured edge of absorption to 0.3 above it.", "The remaining notes are on the crystal's structure and ground state.", "The gap of a halide in r²SCAN+rVV10 is typically 25 to 35% too narrow, by our tests."], "values": {"refractive_index_at_long_wavelengths": 1.8, "electronic_permittivity": 3.25, "refractive_index_at_589_nm": 1.85, "birefringence_at_long_wavelengths": 0.001, "birefringence_at_589_nm": 0.003, "abbe_number": 24, "onset_of_direct_absorption_at_1_per_μm_eV": 4.62, "onset_above_band_gap_eV": 0.14, "onset_of_direct_absorption_at_10_per_μm_eV": 4.75, "direct_absorption_at_589_nm_per_μm": 0, "efficiency_of_an_ideal_solar_cell_0.5_μm_thick_by_direct_absorption_percent": 0.0}, "structure": {"cell": {"a": 6.715, "c": 13.362}, "sites": [["Y", "2c", "1/3", "2/3", 0.25], ["Mg", "2d", "2/3", "1/3", 0.25], ["In", "2b", 0, 0, 0], ["Cl", "12i", 0.0146, 0.3818, 0.64]], "relaxed_in": "r²SCAN+rVV10", "starting_structure": "a calculated one from the Alexandria database"}, "ground_state": {"method": "r²SCAN+rVV10", "program": "dft", "energy_above_hull_meV_per_atom": 34, "magnetic_order": "none"}, "notes_on_the_results": {"notes": ["Every transition is moved up by 0.65 eV, which makes the least direct gap 4.48 eV, as in HSE06. That is also its band gap.", "The transition across r²SCAN+rVV10's least direct gap, at Γ, is weak: its Kane energy 2|p|²/m is 0.18 eV, as a mean over polarisations (0.00 across c and 0.54 along c). The first transition at that point whose mean Kane energy is 1 eV or more lies 0.17 eV higher.", "Some polarisation reaches 1 per μm at 4.61 eV, and at 4.69 eV all of them do, a spread of 0.08 eV. By axis, it is first reached at 4.61 eV across c and 4.69 eV along c.", "Up to 11 eV, the mean ε₂, smoothed by 0.1 eV, has peaks of 3.2 at 4.9 eV, 2.8 at 5.8 eV, 4.0 at 6.9 eV and 3.4 at 10.8 eV."]}, "run_times": {"this_property": ["HSE06 single point with band energies (18 atoms, 12 k-points, bands at 4 k-points): 28 s on 16 vCPUs (Intel Xeon).", "r²SCAN+rVV10 single point with independent-particle optics (18 atoms, 48 k-points, 178 bands, k·p interpolation between the k-points): 1.7 min on 4 vCPUs (Intel Xeon).", "r²SCAN+rVV10 single point with independent-particle optics (18 atoms, 48 k-points, 1 k-point for the optics, 55 empty bands): 63 s on 4 vCPUs (Intel Xeon).", "Together these used 18 vCPU-minutes."]}}